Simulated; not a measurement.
{"step": "Si3H8* → SiH3SiH2SiH2* + H*", "covered_by": "CH2CHCH2*, 7 in the cell, or 6.3 a nm²", "face": "CoSi₂(111)", "about": "Part of a network of reactions for the thermal atomic layer deposition of CoSi2 on itself. The slab was cut from the crystal at rev-vdW-DF2's lattice (a = 5.349 Å), and is 10.7 Å thick, with its lowest 50% of atoms held and Si outermost. In rev-vdW-DF2 it had the lowest surface energy of 18 endings of 9 low-index faces that aren't polar, each in its smallest cell, at chemical potentials midway between those of the film's equilibria with its two neighbouring solids. In rev-vdW-DF2's tests of this slab with Cl, CO and an adatom, a finer k-mesh than the energies' moved an energy of adsorption by up to 0.02 eV (1.6%), a wider cell (where the site was the same) by 0.01 eV (1.2%), and more held layers by 0.09 eV (7.5%), where the percentages are of those energies' mean size.", "method": "Plane-wave PAW DFT in our DFT code. rev-vdW-DF2 made the structures and vibrations, from starts that learned potentials proposed, and r²SCAN+rVV10, optB88-vdW and RPBE are single points on those structures. optB88-vdW is close kin to rev-vdW-DF2, so their agreement shows little. RPBE has no dispersion, so it binds large fragments too weakly, to the slab and to each other. A star marks what is adsorbed. Energies are electronic, with no zero-point energy unless they say so. PET-MAD ran with D3 dispersion. The slab is Co36Si72, with its lowest 54 atoms held, in a cell of 1.12 nm² by 32.5 Å, with a dipole correction. Its k-mesh is 2×2 shifted for structures and 3×3 shifted for energies, which are extrapolated from a Gaussian smearing of 0.2 eV. Each energy had a search for lower electronic states. rev-vdW-DF2's also tested for a magnet, and the other methods have spin only where it found one. In a bond or a structure the slab's atoms are marked (s) and the layer's (l), and z is from the slab's highest atom under the layer alone. Atoms count as bonded within 1.22 times the sum of their covalent radii plus 0.1 Å, and hollows of different stacking aren't told apart. Wavenumbers are with the slab held still, so by the reduced mass the stretch of a bond to one of its atoms is too low, by up to about half where that atom is much the lighter. The layer is held still too, so the stretch of a heavy atom's bond to one of its light atoms can be several times too low. The layer's copies are spectators, and whatever the equation names is added to them. Every structure has that same count, which stay whole on the slab but are arranged anew, and its energy is taken against the layer alone, as its own search arranged it, which needn't be the lowest way. What is added can squeeze the spectators into the rest of a small cell, which can cost more than on a wide face at this coverage. Only a metal atom that is added, bare or in a complex, may bond to spectators, and not if one of its ligands is their like. Any other bond to one counts as another species, and so as another step. Whether such a layer would form, or last at a process's temperature, isn't tested here. Each reactant and product is at its lowest found, in a cell of its own with the whole layer. But Si3H8* was sought by landing the free molecule, so a lower form may lie behind a barrier. A path may pass through such a form, and the values still count from the given one.", "the_layer_alone_in_rev-vdW-DF2": {"copies_by_their_bonds": {"C to 1 Si": 5, "C to 1 Co; C to 1 Si (×2)": 2}, "it_rebuilds_the_face": "It moves atoms of the slab by up to about 0.9 Å."}, "search": "The learned potential PET-MAD began 18 scans and 40 guesses with the bonds half made, tried tops in 160 further arrangements of the spectators, and refined the lowest. DFT tried 4 of its lowest paths, and a lower one may exist. Moves between sites, of the spectators too, are taken to be faster than the step.", "known_errors": ["Against 15 barriers of small molecules on Ru, Rh, Ir and NiAl, derived from measurements (three are those of functionals that match molecular beams, one of them RPBE), the mean absolute error was 0.41 eV (46% of the mean size) in rev-vdW-DF2, 0.50 (55%) in r²SCAN+rVV10, 0.35 (39%) in optB88-vdW and 0.16 (18%) in RPBE. On average rev-vdW-DF2 put the 7 from the gas 0.56 eV (77%) too low, the 5 splittings on the surface 0.29 eV (31%) too low and the 3 recombinations 0.28 eV (22%) too high. In rev-vdW-DF2, 29 differences between them of over 0.2 eV (0.87 on average) were 58% off, and 86% had the right sign. So rev-vdW-DF2 missed our pass mark (0.2 eV and 25%, with differences under 50% off and 85% right in sign). RPBE met it. Trends between faces are barely tested. No measured case had a halogen, a precursor or a large ligand, or was on Mo or a silicide.", "That check is of clean faces. Among spectators only two values were checked, water's binding among O on Ru and CO's barrier to burning among O on Rh (with 0.44 of a layer, against the measured 0.5), and the mean absolute error was 0.18 eV (20% of the mean size) in rev-vdW-DF2, 0.33 (37%) in r²SCAN+rVV10, 0.18 (21%) in optB88-vdW and 0.27 (30%) in RPBE. These are too few for a pass.", "A lower arrangement may exist. A fragment that is no step's reactant has seldom had such a start.", "Of 161 random states and tops on covered faces, a search twice as long from another seed found one lower by over 0.1 eV for 29 (18%), by 1.12 eV at most, and only a higher one for 25. It found one for 1 of the 2 that had none.", "In 14 random cases with no spin in the narrower cells, VASP's r²SCAN+rVV10 gave the saddles' heights over their two ends within 0.008 eV of this program's on average (1.0% of their mean size), and 0.04 eV at worst."], "outcome": "On the lowest proposed path DFT couldn't converge this step's saddle, so the barrier is only an estimate, which may be too high or too low. The top is no stationary point: DFT relaxed it with its reacting coordinates held where PET-MAD's path was highest, and with springs on any other bond within the adsorbate that was about to part. Its distances from the slab were held too, as a first relaxation slid away from that point or was otherwise unsound. ", "top_above_the_reactants_eV": {"clean": {"rev-vdW-DF2": 0.32, "r²SCAN+rVV10": 0.22, "optB88-vdW": 0.37, "RPBE": 0.37}}, "top_above_the_free_molecule_eV": {"clean": {"rev-vdW-DF2": -0.2, "r²SCAN+rVV10": -0.28, "optB88-vdW": -0.26, "RPBE": 0.66}}, "top_above_the_products_eV": {"clean": {"rev-vdW-DF2": 1.35, "r²SCAN+rVV10": 1.53, "optB88-vdW": 1.21, "RPBE": 1.21}}, "reaction_energy_eV": {"covered": {"rev-vdW-DF2": 1.01, "r²SCAN+rVV10": 0.85, "optB88-vdW": 1.08, "RPBE": 2.06, "range": "1.21 eV, 97% of their mean size (0.23 eV without RPBE)", "signs": "agree"}, "clean": {"rev-vdW-DF2": -1.03, "r²SCAN+rVV10": -1.3, "optB88-vdW": -0.84, "RPBE": -0.84}}, "in_rev-vdW-DF2": {"apart": {"Si3H8*": "it lies clear of the slab", "H*": "H to 1 Co", "SiH3SiH2SiH2*": "Si to 1 Co and 1 Si; H to 1 Co"}, "at_the_top": {"bonds_to_the_slab_Å": {"H2–Si(s)": [1.58]}, "own_bonds_Å": {"Si1–Si5": 2.36, "Si5–H6": 1.5, "Si5–Si8": 2.35, "Si8–H10": 1.5}, "bader_charge_e": -0.43, "bader_charges_e": {"Si1": 1.34, "Si5": 1.28, "Si8": 1.96}, "work_function_eV": {"the_layer_alone": 4.17, "with_it": 4.33}, "wavenumbers_cm-1": "25i 27 44 74 81 108 126 163 308 323 360 437 463 484 554 588 639 675 697 789 843 891 910 912 918 1381 2106 2137 2139 2150 2154 2172 2177", "to_the_nearest_spectators_Å": ["Si1–H(l) 2.23", "H3–H(l) 2.44", "H7–H(l) 2.51"], "structure_Å": "Si1 0.00 0.00 3.63; H2 -0.09 0.54 1.45; H3 0.64 1.31 3.94; H4 -1.47 0.18 3.81; Si5 0.62 -1.66 5.20; H6 -0.67 -2.11 5.82; H7 1.23 -2.87 4.56; Si8 2.07 -0.86 6.85; H9 1.61 0.47 7.35; H10 2.10 -1.81 8.00; H11 3.46 -0.72 6.31; Si(s) -0.14 0.44 -0.12; H(l) 0.19 -1.20 1.77; H(l) 0.71 2.91 2.10; H(l) 0.48 -5.24 4.92"}}, "notes": ["On the clean face, the saddle's mode hardly changes the reacting Si–H distance, so it's mainly another motion, such as a turn, a slide or an approach to the slab.", "Where a top lies below the reactants or the products, the barrier is only the rise to the higher of those.", "In RPBE the reactant lies above the free molecule at this structure, so barriers and rates from that state mean little there."], "doubts": ["Some of these results are doubtful; see the notes after them."], "notes_on_the_results": {"doubts": ["Si3H8*, with the layer, moves an atom of the slab by about 0.92 Å, so it doesn't simply lie on the face as that was cut.", "H*, with the layer, moves an atom of the slab by about 0.91 Å, so it doesn't simply lie on the face as that was cut.", "SiH3SiH2SiH2*, with the layer, moves an atom of the slab by about 0.88 Å, so it doesn't simply lie on the face as that was cut.", "In rev-vdW-DF2 1 of 5 starts of SiH3SiH2SiH2* didn't stay as they were. The lowest of those bonded to a spectator, or changed or pushed off one, 0.58 eV below the given state, which may be short-lived.", "In rev-vdW-DF2 2 of 4 starts of SiH3SiH2SiH2* on the clean face didn't stay as they were. The lowest of those became SiH3SiHSiH2* + H*, 0.38 eV below the given state, which may be short-lived.", "The top, with the layer, moves an atom of the slab by about 0.93 Å, so it doesn't simply lie on the face as that was cut."]}, "run_times": ["a search for a fragment's layers with the learned potential PET-MAD (196 atoms): 9,457 s on 16 vCPUs (AMD EPYC).", "anneals by molecular dynamics, and relaxations with a learned potential, and not DFT (164 atoms): 122 s on one shared H100.", "relaxations with a learned potential, and not DFT (164 atoms): 2 s on one shared H100.", "rev-vdW-DF2 relaxation of a slab in our DFT code, 5 runs (164 atoms): 166 to 236 s each on 16 vCPUs (AMD EPYC).", "rev-vdW-DF2 single point on a slab in our DFT code, with a search for lower electronic states, 4 runs (164 to 175 atoms): 71 to 827 s each on 16 vCPUs (AMD EPYC, Intel Xeon).", "a search for a fragment's poses with the learned potential PET-MAD (119 atoms): 894 s on 16 vCPUs (AMD EPYC).", "a search for a step's saddles with the learned potential PET-MAD, 2 runs (119 to 175 atoms): 3,841 to 10,234 s each on 16 vCPUs (AMD EPYC, Intel Xeon).", "a search for a fragment's poses among spectators with the learned potential PET-MAD (175 atoms): 2,238 s on 16 vCPUs (AMD EPYC).", "rev-vdW-DF2 search for a saddle and its ends in our DFT code, with the learned potential PET-MAD choosing the steps, 2 runs (175 atoms): 3,937 to 5,096 s each on 16 vCPUs (AMD EPYC, Intel Xeon).", "r²SCAN+rVV10 single point on a slab in our DFT code, with a search for lower electronic states, 2 runs (164 to 175 atoms): 331 to 478 s each on 16 vCPUs (AMD EPYC, Intel Xeon).", "optB88-vdW single point on a slab in our DFT code, with a search for lower electronic states, 2 runs (164 to 175 atoms): 79 to 139 s each on 16 vCPUs (AMD EPYC).", "RPBE single point on a slab in our DFT code, with a search for lower electronic states, 2 runs (164 to 175 atoms): 56 to 313 s each on 16 vCPUs (AMD EPYC, Intel Xeon).", "rev-vdW-DF2 relaxation of a held top in our DFT code, with the learned potential PET-MAD choosing the steps, 2 runs (175 atoms): 150 to 183 s each on 16 vCPUs (AMD EPYC, Intel Xeon).", "rev-vdW-DF2 force constants of an adsorbate by finite differences in our DFT code, 2 runs (175 atoms): 568 to 2,025 s each on 16 vCPUs (AMD EPYC, Intel Xeon)."]}